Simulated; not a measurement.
{"formula": "Tl2InAlSe4", "space_group": "C2", "property": "relaxed structure and formation energy", "method": {"name": "r²SCAN+rVV10", "program": "our DFT code"}, "notes": ["A learned potential took the relaxation's first steps, and DFT finished it. No distortion of lower symmetry was looked for, except any that an order of spins or orbitals brings, so the crystal may be unstable against one.", "The values with spin–orbit coupling rest on a further run, with no atom moved. All the others leave it out. In our tests on six compounds, our DFT code and VASP differed by 0.01 eV per atom on average in the coupling's effect on the formation energy.", "The hull is built from a list of measured and predicted phases of these elements, in the same method. Most of those were relaxed by a learned potential and then loosely by DFT, which in a few left the potential's cell as it was.", "Without spin–orbit coupling, which lowers free atoms of Tl, Pb, Bi and Po, the cohesive energy is too high.", "A label such as Tl1 counts that element's sites, in the structure's order.", "The formation energy is relative to hcp Tl, fcc In, fcc Al and trigonal Se.", "Our list of phases has no other structure of this formula, so none was compared.", "The gap in r²SCAN+rVV10 is typically 20 to 30% too narrow, by our tests.", "With spin–orbit coupling a gap in r²SCAN+rVV10 is usually too narrow, so it needn't be nearer the real one than the gap without."], "values": {"formation_energy_eV_per_atom": -0.711, "energy_above_hull_meV_per_atom": 61, "cohesive_energy_eV_per_atom": 3.45, "band_gap_eV": 2.03, "gap_is_direct": false, "least_direct_gap_eV": 2.35, "density_g_per_cm3": 6.14, "volume_Å3_per_atom": 29.29, "magnetic_order": "none", "formation_energy_with_spin_orbit_eV_per_atom": -0.673, "band_gap_with_spin_orbit_eV": 1.82, "least_direct_gap_with_spin_orbit_eV": 2.08, "dimensions_of_bonding": 3, "is_polar": true, "nearest_neighbours_Å": {"Al–Se": 2.39, "In–Se": 2.59, "Tl–Se": 3.15}, "neighbours": {"Tl1": "6 Se (2 at 3.15, 2 at 3.22 and 2 at 3.59 Å)", "Tl2": "6 Se (2 at 3.29, 2 at 3.31 and 2 at 3.53 Å) [TlSe₆ octahedron, angles 72 to 126°]", "In": "4 Se (2 at 2.59 and 2 at 2.60 Å) [InSe₄, with angles of 98, 103, 122 and 136°]", "Al": "4 Se (2 at 2.39 and 2 at 2.40 Å) [AlSe₄, with angles of 99, 103, 121 and 134°]", "Se1": "1 Al at 2.39 Å, 1 In at 2.59 Å (Al–Se–In 117°) and 3 Tl (1 at 3.15, 1 at 3.31 and 1 at 3.53 Å)", "Se2": "1 Al at 2.40 Å, 1 In at 2.60 Å (Al–Se–In 118°) and 3 Tl (1 at 3.22, 1 at 3.29 and 1 at 3.59 Å)"}, "lowest_mixture_of_other_formulas": [{"formula": "TlAlSe2", "space_group": "I4/mcm", "share_of_atoms": 0.5, "formation_energy_eV_per_atom": -0.878, "structure_is_from": "the Materials Project"}, {"formula": "TlInSe2", "space_group": "I4/mcm", "share_of_atoms": 0.5, "formation_energy_eV_per_atom": -0.666, "structure_is_from": "the Materials Project"}], "energy_above_that_mixture_meV_per_atom": 61}, "structure": {"cell": {"a": 9.977, "b": 8.691, "c": 7.342, "beta": 132.6}, "sites": [["Tl", "2a", 0, 0, 0], ["Tl", "2b", 0, 0.7509, 0.5], ["In", "2a", 0, 0.5356, 0], ["Al", "2b", 0, 0.2885, 0.5], ["Se", "4c", 0.1743, 0.423, 0.4361], ["Se", "4c", 0.2299, 0.1802, 0.9043]], "relaxed_in": "r²SCAN+rVV10", "before_relaxation": {"source": "a calculated one from the Alexandria database", "space_group": "C2", "cell": {"a": 9.654, "b": 9.497, "c": 7.285, "beta": 131.28}, "sites": [["Tl", "2a", 0, 0, 0], ["Tl", "2b", 0, 0.7425, 0.5], ["In", "2a", 0, 0.5547, 0], ["Al", "2b", 0, 0.3072, 0.5], ["Se", "4c", 0.1769, 0.4393, 0.4322], ["Se", "4c", 0.2248, 0.2013, 0.9009]]}}, "notes_on_the_results": {"notes": ["Through its 6 Se, Tl1 shares edges with 4 Tl, 1 In and 2 Al, and corners with 4 Tl (Tl–Se–Tl 152°), 4 In and 2 Al. Through its 6 Se, Tl2 shares edges with 4 Tl, 2 In and 1 Al, and corners with 4 Tl (Tl–Se–Tl 151°), 2 In and 4 Al. Through its 4 Se, In shares edges with 3 Tl, and corners with 6 Tl and 4 Al. Through its 4 Se, Al shares edges with 3 Tl, and corners with 6 Tl and 4 In.", "No moments survive from a start with parallel spins.", "The band gap is indirect, from a point near k = (0, 0.71, 0) to a point near k = (0.31, 0, 0.09). The least direct gap lies at a point near k = (0.53, 0, −0.05). Here k is in the reciprocal axes of the conventional cell."], "on_the_method": {"known_error": "On compounds with a large volume per atom in our tests, it missed measured formation enthalpies by 0.06 eV per atom and volumes by 1.7% on average. Its competing phases and elements may have used any of our builds. Put on one zero, their energies agreed within 0.13 meV per atom in nine of ten, but about one magnetic run in fifty ended in another state."}}, "run_times": {"relaxation_and_ground_state": ["The learned potential PET-MAD, first guess at the structure, which DFT may not use (8 atoms): 9 s on 4 vCPUs (Intel Xeon).", "Our DFT code, r²SCAN+rVV10 single point, 2 runs (8 atoms): 13 s (3×3×3 k-mesh) and 20 s (48 k-points, spin-polarised) on 4 vCPUs (Intel Xeon).", "Our DFT code, r²SCAN+rVV10 relaxation, 2 runs (8 atoms): 17 s (48 k-points, 9 steps) and 18 s (180 k-points, 6 steps) on 16 vCPUs (Intel Xeon).", "Our DFT code, r²SCAN+rVV10 relaxation (8 atoms, 45 k-points, 6 steps): 18 s on 4 vCPUs (Intel Xeon).", "Our DFT code, r²SCAN+rVV10 single point with band energies, 2 runs (8 atoms, 45 k-points): 7 s (bands at 82 k-points) and 16 s (bands at 108 k-points) on 16 vCPUs (Intel Xeon).", "Our DFT code, r²SCAN+rVV10 single point with band energies (8 atoms, 45 k-points, bands at 40 k-points): 15 s on 4 vCPUs (Intel Xeon).", "Our DFT code, r²SCAN+rVV10+SOC single point with band energies, 2 runs (8 atoms, 3×3×3 k-mesh): 9 s (with a search for the band edges over many further k-points) and 14 s (bands at 14 k-points) on 16 vCPUs (Intel Xeon).", "Together these used 27 vCPU-minutes."]}}